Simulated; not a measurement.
{"formula": "Ba8RhPt3", "space_group": "R-3m", "property": "relaxed structure and formation energy", "method": {"name": "r²SCAN+rVV10", "program": "our DFT code", "known_error": "On layered crystals in our tests, it missed measured formation enthalpies by 0.08 eV per atom and volumes by 1.9% on average. Its competing phases and elements may have used any of our builds. Put on one zero, their energies agreed within 0.13 meV per atom in nine of ten, but about one magnetic run in fifty ended in another state."}, "notes": ["A learned potential took the relaxation's first steps, and DFT finished it. No distortion of lower symmetry was looked for, except any that an order of spins or orbitals brings, so the crystal may be unstable against one.", "The values with spin–orbit coupling rest on a further run, with no atom moved. All the others leave it out. In our tests on six compounds, our DFT code and VASP differed by 0.01 eV per atom on average in the coupling's effect on the formation energy.", "The hull is built from a list of measured and predicted phases of these elements, in the same method. Most of those were relaxed by a learned potential and then loosely by DFT, which in a few left the potential's cell as it was.", "In our tests the cohesive energies of 22 transition metals missed by 0.4 eV per atom on average, and a compound carries its elements' errors in proportion.", "The states at the Fermi level are averaged over about 0.1 eV.", "A label such as Ba1 counts that element's sites, in the structure's order.", "The formation energy is relative to bcc Ba, fcc Rh and fcc Pt.", "Our list of phases has no other structure of this formula, so none was compared."], "values": {"formation_energy_eV_per_atom": -0.546, "energy_above_hull_meV_per_atom": 2, "cohesive_energy_eV_per_atom": 4.05, "band_gap_eV": 0.0, "states_at_fermi_level_per_eV_per_atom": 0.46, "unenhanced_sommerfeld_coefficient_mJ_per_K2_per_mol_of_atoms": 1.08, "density_g_per_cm3": 5.68, "volume_Å3_per_atom": 43.52, "magnetic_order": "none", "formation_energy_with_spin_orbit_eV_per_atom": -0.507, "band_gap_with_spin_orbit_eV": 0.0, "states_at_fermi_level_with_spin_orbit_per_eV_per_atom": 0.44, "dimensions_of_bonding": 2, "is_polar": false, "nearest_neighbours_Å": {"Ba–Rh": 3.05, "Ba–Pt": 3.1}, "neighbours": {"Ba1": "3 Pt at 3.10 Å", "Ba2": "1 Rh at 3.05 Å and 2 Pt at 3.12 Å", "Rh": "6 Ba at 3.05 Å [octahedron, angles 86 to 94°]", "Pt": "6 Ba (2 at 3.10 and 4 at 3.12 Å) [octahedron, angles 84 to 96°]"}, "lowest_mixture_of_other_formulas": [{"formula": "Ba2Pt", "space_group": "R-3m", "share_of_atoms": 0.75, "formation_energy_eV_per_atom": -0.668, "structure_is_from": "Alexandria"}, {"formula": "Ba3Rh", "space_group": "C2/m", "share_of_atoms": 0.191, "formation_energy_eV_per_atom": -0.191, "structure_is_by_analogy": true}, {"formula": "Ba2Rh3", "space_group": "Cmce", "share_of_atoms": 0.059, "formation_energy_eV_per_atom": -0.186, "structure_is_from": "OQMD"}], "energy_above_that_mixture_meV_per_atom": 2}, "structure": {"cell": {"a": 9.088, "c": 21.904}, "sites": [["Ba", "6c", 0, 0, 0.258], ["Ba", "18h", 0.1635, 0.8365, 0.0751], ["Rh", "3a", 0, 0, 0], ["Pt", "9e", 0.5, 0, 0]], "relaxed_in": "r²SCAN+rVV10", "before_relaxation": {"source": "a calculated one from the Alexandria database", "space_group": "R-3m", "cell": {"a": 9.251, "c": 22.127}, "sites": [["Ba", "6c", 0, 0, 0.2579], ["Ba", "18h", 0.1639, 0.8361, 0.0754], ["Rh", "3a", 0, 0, 0], ["Pt", "9e", 0.5, 0, 0]]}}, "notes_on_the_results": {"notes": ["The strongest bonds, judged by their lengths, form layers, and the shortest contact between those is Ba–Ba at 4.76 Å.", "The relaxed crystal is itself among the listed phases, one from Alexandria.", "No lower state came from starting with parallel spins."]}, "run_times": {"relaxation_and_ground_state": ["The learned potential PET-MAD, first guess at the structure, which DFT may not use (12 atoms): 20 s on 4 vCPUs (AMD EPYC).", "Our DFT code, r²SCAN+rVV10 single point, 2 runs (12 atoms): 8 s (4×4×4 k-mesh, light settings) and 19 s (3×3×3 k-mesh, spin-polarised) on 4 vCPUs (AMD EPYC).", "Our DFT code, r²SCAN+rVV10 single point, 2 runs (12 atoms, 4×4×4 k-mesh, spin-polarised, light settings): 8 to 13 s each on 16 vCPUs (AMD EPYC).", "Our DFT code, r²SCAN+rVV10 relaxation, 2 runs (12 atoms): 14 s (6×6×6 k-mesh, 2 steps) and 16 s (80 k-points, 6 steps) on 16 vCPUs (AMD EPYC).", "Our DFT code, r²SCAN+rVV10 single point with band energies (12 atoms, 108 k-points, bands at 60 k-points): 13 s on 16 vCPUs (AMD EPYC).", "Our DFT code, r²SCAN+rVV10 single point with density of states (12 atoms, 50 k-points, 400-point k-mesh for the density of states): 10 s on 16 vCPUs (AMD EPYC).", "Our DFT code, r²SCAN+rVV10+SOC single point with density of states (12 atoms, 50 k-points, 400-point k-mesh for the density of states): 31 s on 16 vCPUs (AMD EPYC).", "Together these used 31 vCPU-minutes."]}}